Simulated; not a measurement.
{"formula": "Na2CuP4O12", "space_group": "C2/c", "property": "dielectric response", "method": {"name": "r²SCAN finite displacements for the vibrations and the Born charges, by forces and Berry phases, and HSE06 perturbation theory for the electronic permittivity, at 0 K, in its magnetic order", "program": "dft", "known_error": "In our tests of this method on magnetic insulators in which HSE06 gave a value, most of them with a U, the electronic permittivity was typically 5% from the measured one (12 crystals, whose mean errors reached 10%), and the static one typically 7% (15, many measured at room temperature, whose mean errors reached 21%)."}, "notes": ["Perturbation theory here doesn't take r²SCAN with spin, so the electronic permittivity is HSE06's, on the same structure.", "The indices and the reflectance, at normal incidence, hold well below the gap and above the vibrations, and the polarisability is by Clausius and Mossotti's relation. A single permittivity is a mean over directions, and the single index and the reflectance follow from the mean electronic permittivity. The principal indices are listed lowest first, and the birefringence is their spread.", "Tensors have x along a and y in the plane of a and b, and a Born tensor is that of the atom at its site's listed position, with a row for each direction of the field. An element's sites are numbered in the structure's order.", "The listed frequencies are harmonic, at Γ and transverse, with each degenerate set given once. Stability away from Γ wasn't calculated.", "The remaining notes are on the crystal's structure and ground state.", "r²SCAN can choose the wrong magnetic order, or give one to a crystal that really has none."], "caution": "Some of these results are doubtful; see the notes after them.", "values": {"static_permittivity": 6.06, "electronic_permittivity": 2.4, "ionic_permittivity": 3.66, "refractive_index": 1.55, "principal_refractive_indices": [1.528, 1.552, 1.568], "birefringence": 0.04, "reflectance_below_the_gap": 0.046, "electronic_polarisability_Å3_per_formula_unit": 18.4, "static_permittivity_tensor": [[5.63, 0, 0.92], [0, 7.0, 0], [0.92, 0, 5.56]], "electronic_permittivity_tensor": [[2.41, 0, -0.01], [0, 2.46, 0], [-0.01, 0, 2.34]], "born_charges_e": [{"site": "Na", "mean": 1.16, "tensor": [[1.19, -0.04, 0.03], [-0.11, 1.09, 0.03], [-0.01, 0, 1.19]]}, {"site": "Cu", "mean": 2.04, "tensor": [[1.67, 0, -0.17], [0, 2.78, 0], [0.01, 0, 1.68]]}, {"site": "P1", "mean": 3.58, "tensor": [[3.78, -0.58, -0.35], [-0.31, 3.66, 0.28], [0.17, -0.18, 3.29]]}, {"site": "P2", "mean": 3.5, "tensor": [[3.83, -0.3, 0.5], [-0.65, 3.45, -0.58], [-0.2, 0.19, 3.23]]}, {"site": "O1", "mean": -1.65, "tensor": [[-2.75, 0, 0.8], [0, -1.1, 0], [0.74, 0, -1.1]]}, {"site": "O2", "mean": -1.66, "tensor": [[-2.17, 0, 1.19], [0, -1.18, 0], [0.83, 0, -1.63]]}, {"site": "O3", "mean": -1.39, "tensor": [[-1.21, 0.04, -0.1], [0.01, -1.09, -0.19], [-0.22, -0.14, -1.86]]}, {"site": "O4", "mean": -1.48, "tensor": [[-1.14, -0.49, -0.02], [-0.43, -2.32, 0], [0.08, 0.14, -0.98]]}, {"site": "O5", "mean": -1.5, "tensor": [[-1.14, 0.34, 0.16], [0.17, -2.35, -0.55], [0.01, -0.29, -1.03]]}, {"site": "O6", "mean": -1.41, "tensor": [[-1.2, 0.21, -0.02], [0.23, -1.25, -0.19], [0.08, -0.43, -1.78]]}, {"site": "O7", "mean": -1.82, "tensor": [[-2.49, 0.97, -1.1], [1.03, -1.44, 0.54], [-0.72, 0.22, -1.54]]}], "infrared_active_frequencies_cm-1": [48, 75, 78, 95, 117, 128, 129, 137, 142, 166, 184, 194, 210, 219, 225, 234, 240, 270, 279, 296, 316, 319, 340, 364, 373, 389, 390, 410, 429, 442, 460, 473, 497, 543, 549, 560, 581, 598, 698, 717, 743, 779, 888, 985, 1009, 1056, 1065, 1096, 1098, 1159, 1245, 1258, 1270, 1309], "permittivity_that_each_adds": [0.05, 0.09, 0.66, 0.34, 0.21, 0.0, 0.03, 0.01, 0.21, 0.01, 0.05, 0.13, 0.04, 0.18, 0.06, 0.08, 0.0, 0.02, 0.0, 0.18, 0.0, 0.0, 0.02, 0.01, 0.02, 0.01, 0.02, 0.0, 0.01, 0.0, 0.02, 0.42, 0.05, 0.0, 0.09, 0.02, 0.02, 0.0, 0.01, 0.02, 0.01, 0.0, 0.22, 0.01, 0.1, 0.04, 0.02, 0.0, 0.05, 0.0, 0.01, 0.07, 0.04, 0.0], "other_optical_frequencies_cm-1": [29, 57, 57, 76, 80, 99, 102, 118, 120, 121, 128, 152, 177, 178, 187, 210, 218, 221, 238, 243, 270, 287, 287, 325, 327, 335, 366, 367, 387, 395, 407, 430, 440, 463, 489, 512, 540, 557, 561, 588, 599, 689, 723, 751, 784, 889, 988, 1016, 1059, 1069, 1094, 1099, 1152, 1246, 1259, 1277, 1279], "highest_polar_longitudinal_frequency_cm-1": 1323}, "structure": {"cell": {"a": 9.408, "b": 13.348, "c": 7.767, "beta": 95.4}, "sites": [["Na", "8f", 0.1743, 0.1426, 0.1955], ["Cu", "4e", 0, 0.6378, 0.25], ["P", "8f", 0.1041, 0.1555, 0.6232], ["P", "8f", 0.1385, 0.4264, 0.1765], ["O", "4e", 0, 0.379, 0.25], ["O", "4e", 0, 0.896, 0.25], ["O", "8f", 0.0496, 0.138, 0.4413], ["O", "8f", 0.1226, 0.462, 0.6597], ["O", "8f", 0.1351, 0.2611, 0.6843], ["O", "8f", 0.1737, 0.3674, 0.0253], ["O", "8f", 0.2444, 0.0897, 0.6616]], "relaxed_in": "r²SCAN", "starting_structure": "a measured one from the Crystallography Open Database"}, "ground_state": {"method": "r²SCAN", "program": "dft", "energy_above_hull_meV_per_atom": 0, "magnetic_order": "ferromagnetic", "kind_of_order_is_decided_in_this_method": false}, "notes_on_the_results": {"notes": ["Of the 3.66 that the ions add to the mean permittivity, 0.66 comes from the vibration at 78 cm⁻¹ (kinetic energy 59% Na and 29% O), 0.42 from that at 473 cm⁻¹ (58% O and 41% P) and 0.34 from that at 95 cm⁻¹ (54% Na, 26% O and 15% Cu). The polar vibrations' mean frequency, weighted by what each adds and taken over inverse squares, is 131 cm⁻¹. That leaves out those under 75 cm⁻¹, which together add only 0.05.", "The lowest optical vibration's kinetic energy is 52% O, 35% Na and 13% P, and the highest one's 56% O and 44% P.", "The lowest vibration at Γ, at 29 cm⁻¹, is too near zero to tell whether the crystal would distort.", "The structure's symmetry forbids piezoelectricity.", "For comparison, the crystal was relaxed again and calculated wholly in PBEsol, with a U of 7 eV on Cu. Its volume there is 1.6% larger. Its gap on the k-mesh is then 2.52 eV. That gives a mean electronic permittivity of 2.62 and a static one of 6.77, with the lowest vibration at 28 cm⁻¹. That relaxation, and any run in PBEsol with phonons or Berry phases, count in this record's times, but not in its values.", "The remaining notes are on the crystal's structure and ground state.", "The magnetic order is undecided, since the lowest states are too close to rank with confidence.", "Without a U, the gap in r²SCAN of a compound with moments on an open d shell can be several times too narrow."]}, "run_times": {"this_property": ["r²SCAN finite-difference Γ-point phonons with their ground state (38 atoms, 36 k-points, spin-polarised): 24 min on 16 vCPUs (Intel Xeon).", "r²SCAN single point with Berry-phase polarisation, 58 runs (38 atoms, 4×4×4 k-mesh, spin-polarised): 37 s to 2.1 min each on 16 vCPUs (Intel Xeon), summing to 71 min.", "HSE06 single point (38 atoms, 12 k-points, spin-polarised): 1.7 min on 16 vCPUs (Intel Xeon).", "HSE06 DFPT permittivity and Born charges with their ground state (38 atoms, 12 k-points, further k-points of its own for the field's response, spin-polarised): 14 min on 32 vCPUs (Intel Xeon).", "PBEsol+U single point, 3 runs (38 atoms, spin-polarised): from 9 s (3×3×3 k-mesh) to 38 s (80 k-points) on 16 vCPUs (Intel Xeon), summing to 59 s.", "PBEsol+U search for the lowest filling of the orbitals (38 atoms, 8 k-points, spin-polarised, light settings): 3.3 min on 4 vCPUs (Intel Xeon).", "PBEsol+U relaxation (38 atoms, 3×3×3 k-mesh, spin-polarised, 9 steps): 41 s on 16 vCPUs (Intel Xeon).", "PBEsol+U single point with band energies, 2 runs (38 atoms, 80 k-points, spin-polarised): 34 s (bands at 5 k-points) and 81 s (bands at 68 k-points) on 16 vCPUs (Intel Xeon).", "PBEsol+U DFPT Γ-point phonons, permittivity and Born charges with their ground state (38 atoms, 36 k-points, further k-points of its own for the field's response, spin-polarised): 11 min on 16 vCPUs (Intel Xeon).", "Together these used 37 vCPU-hours."]}}